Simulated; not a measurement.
{"formula": "BaAgAu2Zn", "space_group": "I-4m2", "property": "orbital make-up of the electronic states", "method": {"name": "r²SCAN, with Löwdin's projections of the states", "program": "our DFT code", "known_error": "In our tests on 61 crystals, our DFT code and VASP agreed within 0.05 eV on a centre and 1 point on a share nine times in ten, but another choice of orbitals often changes a share by 10 to 60% of itself, and typically moves a centre by 0.1 eV, or by 0.3 for an early metal's d and 0.7 for a metal's p."}, "notes": ["Our DFT code projects the states on free atoms' orbitals, made orthogonal by Löwdin's method, and our own script averages over energy, so counts and shares are approximate.", "A shell's centre is the mean energy of the middle 80% of its filled states, over all its element's atoms, and its marks are the means around their 10% and 90% points. Its count includes its share of the bonds, so a formally empty shell has one too.", "In our tests against measurement (in arXiv:1505.05245 and arXiv:2007.11150), r²SCAN put the d states of Zn and Cd 1.6 to 3.2 eV too high.", "Energies are from the Fermi level, and states are counted down to −12 eV, or −17 for Ba 5p and Zn 3d. A shell may have gaps between its marks, so its centre is a mean and needn't be a level. Weight in a distant band can pull a mark far out, and the centre too.", "Densities of states are of both spins, and are converged to about 5%, except beside narrow peaks and in dips. Those at the Fermi level are averaged over about 0.1 eV, so beside a steep edge they take in its tail.", "The empty d shell of Ba is projected on for the shares, and not for the counts.", "The d shell of Ba is wide enough to take in part of the neighbours' states, so its weight at the Fermi level can be too high.", "These states are calculated without spin–orbit coupling, which would split Au 5d and Ba 5p."], "caution": "Some of these results are doubtful; see the notes after them.", "structure": {"cell": {"a": 4.475, "c": 11.85}, "sites": [["Ba", "2a", 0, 0, 0], ["Ag", "2c", 0, 0.5, 0.25], ["Au", "4e", 0, 0, 0.3825], ["Zn", "2d", 0, 0.5, 0.75]], "relaxed_in": "r²SCAN", "starting_structure": "a calculated one from the Alexandria database"}, "values": {"filled_shells": {"Ba 5p": {"electrons_per_atom": 6.0, "centre_eV": -13.81, "lower_mark_eV": -13.9, "upper_mark_eV": -13.6}, "Ag 4d": {"electrons_per_atom": 9.9, "centre_eV": -4.69, "lower_mark_eV": -5.8, "upper_mark_eV": -3.2}, "Au 5d": {"electrons_per_atom": 9.8, "centre_eV": -4.6, "lower_mark_eV": -5.8, "upper_mark_eV": -3.3}, "Zn 3d": {"electrons_per_atom": 10.0, "centre_eV": -7.45, "lower_mark_eV": -7.5, "upper_mark_eV": -7.1}}, "states_at_the_fermi_level_per_eV_per_atom": 0.46, "mean_states_per_eV_per_atom_in_ranges_from_the_fermi_level": {"−1.5 to 0 eV": 0.3, "−0.3 to 0 eV": 0.38, "0 to 0.3 eV": 0.45, "0 to 1.5 eV": 0.51}, "shares_at_the_fermi_level_percent": {"Ba 5d": 32, "Au 5d": 6, "Ag 4d": 2, "the rest": 61}, "states_at_the_fermi_level_per_eV_per_atom_of_its_element": {"Ba 5d": 0.72, "Ag 4d": 0.036, "Au 5d": 0.066, "Zn 3d": 0.005}}, "ground_state": {"method": "r²SCAN", "program": "our DFT code", "energy_above_hull_meV_per_atom": 69, "magnetic_order": "none"}, "notes_on_the_results": {"notes": ["Within 1.5 eV of the Fermi level the density of states, per eV and atom and averaged over about 0.1 eV, is highest (0.67) at +1.20 eV. Within 1.5 eV of the Fermi level it is lowest (0.20) at −0.75 eV.", "The rest of the states lies in shells that aren't named, such as most elements' outer s, or in no orbital, as between the atoms. At the Fermi level it is so large that the named shells are a poor description. Most metals' empty p shells aren't projected on, so their neighbours' counts and shares take in part of that weight."]}, "run_times": {"this_property": ["Our DFT code, r²SCAN single point with density of states, 2 runs (5 atoms, 9×9×9 k-mesh, 16×16×16 k-mesh for the density of states): 18 to 24 s each on 16 vCPUs (AMD EPYC).", "Of these, the runs added for the analysis of the shells (methods run: r²SCAN) used 6.4 vCPU-minutes.", "Of these, the runs added for the analysis of the Fermi level (methods run: r²SCAN) used 4.8 vCPU-minutes.", "A calculation may also rest on runs that weren't added for it."]}}